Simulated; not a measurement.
{"title": "On fluorinated rutile SnO₂(110), with 9.3 F per nm², one Sn atom takes 1 hfac in exchange for the surface's halide", "sort": "ligand exchange", "process": "A model of a step in thermal atomic layer etching. Materials and reagents are varied systematically, so this pair needn't be a known or workable etch.", "surface": "fluorinated rutile SnO₂(110), with 9.3 F per nm². The reacting atom is one of the top Sn atoms, chosen for its bonds to F. It starts with 5 O and 1 F as neighbours, of which 1 F is terminal.", "notation": "Each energy is that of its equation's right side less the left, so it's negative where energy is released. What isn't in square brackets is a gas. hfac is hexafluoroacetylacetonate.", "series": [{"series": "On fluorides and fluorinated surfaces, a metal atom takes 1 hfac in exchange for the surface's halide", "what_changes": "the surface", "here": "fluorinated rutile SnO₂(110), with 9.3 F per nm²"}, {"series": "On fluorinated rutile SnO₂(110), with 9.3 F per nm², one Sn atom takes 1 of an anionic ligand in exchange for the surface's halide", "what_changes": "the ligand", "here": "hfac"}, {"series": "On fluorinated rutile SnO₂(110), with 9.3 F per nm², one Sn atom takes one hfac after another", "what_changes": "their number", "here": 1}], "method": {"slab": "The slab was cut from the bulk crystal, with 4 trilayers, of which the lowest 2 are held. Some of the top layer's O were each exchanged for two F, at places that were sought with the learned potential PET-MAD and ranked in r²SCAN+rVV10. Its back has the same ending, which is held too. For this record DFT relaxed all but the 78 held atoms of the slab's 156 (Sn₄₈O₈₄F₂₄), in a periodic cell of 11.71 by 11.71 Å at 70° (1.29 nm²) that is 35 Å high.", "dft": "Plane-wave PAW DFT in our DFT code, with a cutoff of 570 eV (around which the plane waves fade out), the Γ point alone, Gaussian smearing of 0.02 eV and a dipole correction. Each gas is one molecule in a box, at the same cutoff. Structures were converged on r²SCAN+rVV10's own forces, to 0.03 eV/Å unless a doubt says otherwise, by our optimiser, in which a learned potential only chooses the next point. Each energy is then a single point with a search for lower electronic states, magnetic ones included. The values in HSE06-D3(BJ), rev-vdW-DF2, RPBE and ωB97M-V are such single points on r²SCAN+rVV10's structures, and not those methods' own minima or saddles. RPBE has no dispersion term, so can put a state that dispersion binds, as it does a large adsorbed molecule, far too high.", "search": "Each changed surface was searched with the potential PET-MAD-S 1.6, learned from r²SCAN without spin, with D3(BJ) added, in 192 to 768 relaxations from random starts, short hot dynamics, ligands placed anew and hops of anions. Only forms in which every ligand is whole and bonded to the reacting atom, and no other metal atom has moved by over 1.6 Å, were counted. Those counts include a deeper search, from new starts and with more moves of anions, for the surface without its Sn atom and 4 F. The vacancy was also searched without the limit on moves, which gained 0.1 eV at most. Molecules' shapes and spins were searched with the learned potential OrbMol-v2. DFT relaxed the lowest one or few of each, and its own lowest is given. A lower form may exist."}, "known_errors": ["This sort missed our check against the temperatures at which chlorosilanes and TiCl₄ begin to etch fluoride powders, which tests only an order. Over 17 cases, the energy of an atom's whole removal from one flat face in r²SCAN+rVV10 put 28 of 38 like pairs (74%) in the measured order, where the mark was 75% and chance gives 50%. Those cases rest on seven slabs, and no other ligand or sort of surface was tested.", "A search with twice the effort and another seed led DFT to a form of one of the changed surfaces over 0.1 eV lower in 11 of 46 repeated cases (by up to 1.33 eV). Those repeats were made without any deeper search. On halides, slabs with 1.5 to 2.1 times the atoms changed 12 cases' energies by 0.076 eV on average (2.1% of their mean size), and by at most 0.22. VASP, on the same structures and where it found the same total moments, changed 26 cases' energies by 0.035 eV on average (1.3% of their mean size), and by at most 0.18. A finer k-mesh changed 24 cases' energies by 0.007 eV on average (0.2% of their mean size), and by at most 0.08.", "With two or more ligands on the atom, one search alone can miss a far lower form. ", "Molecules and crystals passed our check of the changes between like cases, against measured or tabulated enthalpies, which include the vibrations that these energies lack. r²SCAN+rVV10's mean errors, with their shares of the enthalpies' mean size, were 0.17 eV (5%) for 19 sublimations of halides, 0.10 eV (9%) for 13 gaseous dimers and adducts, 0.31 eV (33%) for 9 gas reactions that each exchange two to four F for Cl (half of it from InF₃ alone) and 0.33 eV (35%) for 4 reactions that form gaseous acetylacetonates. In the first two groups its values mostly lie above the enthalpies. On r²SCAN+rVV10's structures the four shares were 4, 8, 50 and 52% in HSE06-D3(BJ); 11, 10, 39 and 46% in rev-vdW-DF2; 43, 42, 41 and 53% in RPBE; 4, 5, 35 and 24% in ωB97M-V.", "Energies are electronic ones, extrapolated to no smearing, with no zero-point, thermal or entropy terms and no spin–orbit coupling. They hold for this slab and coverage, and the slab's size wasn't varied for this case.", "These are differences between minima. No barrier was calculated, nor any decomposition of the ligands, and each gas is the one written molecule, though some would condense or form larger ones."], "doubts": ["Binding on this face changes with the number of layers. On the bare slab, split water is bound about 0.1 eV (6%) more weakly than with five or six."], "values": [{"quantity": "energy to take up the last ligand from its acid", "definition": "[the starting surface] + Hhfac → [the surface with 1 hfac on its Sn atom and 1 F fewer] + HF", "eV": {"r²SCAN+rVV10": 0.27, "HSE06-D3(BJ)": 0.39, "rev-vdW-DF2": 0.42, "RPBE": 1.44}, "agreement": "The 3 methods with dispersion agree on the sign, and span 0.15 eV, or 56% of r²SCAN+rVV10's value. RPBE, without dispersion, has the same sign as r²SCAN+rVV10."}, {"quantity": "energy for the atom to leave with its ligands", "definition": "[the surface with 1 hfac on its Sn atom and 1 F fewer] → [the surface without its Sn atom and 4 F] + SnF₃(hfac)", "eV": {"r²SCAN+rVV10": 5.46, "HSE06-D3(BJ)": 5.18, "rev-vdW-DF2": 4.19, "RPBE": 1.36}, "agreement": "The 3 methods with dispersion agree on the sign, and span 1.27 eV, or 23% of r²SCAN+rVV10's value. RPBE, without dispersion, has the same sign as r²SCAN+rVV10."}, {"quantity": "energy for the atom to leave as its plain halide", "definition": "[the starting surface] → [the surface without its Sn atom and 4 F] + SnF₄", "eV": {"r²SCAN+rVV10": 5.96, "HSE06-D3(BJ)": 5.73, "rev-vdW-DF2": 4.69, "RPBE": 2.67, "ωB97M-V": 5.98}, "agreement": "The 4 methods with dispersion agree on the sign, and span 1.29 eV, or 22% of r²SCAN+rVV10's value. RPBE, without dispersion, has the same sign as r²SCAN+rVV10."}, {"quantity": "energy of the whole removal from this site", "definition": "[the starting surface] + Hhfac → [the surface without its Sn atom and 4 F] + SnF₃(hfac) + HF", "eV": {"r²SCAN+rVV10": 5.73, "HSE06-D3(BJ)": 5.57, "rev-vdW-DF2": 4.6, "RPBE": 2.8, "ωB97M-V": 5.79}, "agreement": "The 4 methods with dispersion agree on the sign, and span 1.19 eV, or 21% of r²SCAN+rVV10's value. RPBE, without dispersion, has the same sign as r²SCAN+rVV10."}], "states": {"about": "All of these are r²SCAN+rVV10's, unless a key names another method. An atom's number is its place in the cell, and a bonded neighbour is any atom within about 1.3 times the sum of the covalent radii. A slab's gap and edges are those of the whole thin slab at its k-points, surface states and underside included, so they aren't the material's own. Where a molecule has no bound empty level, its LUMO is a state of its box. The dipole is the whole cell's, and is positive where its positive end is on top. Numbers differ from state to state. Positions are those of the reacting atom, its ligands and their bonded neighbours, or of the atoms around a vacancy, with the vacuum along +z.", "each": [{"state": "the starting surface", "formula": "Sn₄₈O₈₄F₂₄", "bonded_neighbours_Å": {"Sn139": "F151 1.90, O109 2.09, O123 2.09, O131 2.09, O127 2.09, O121 2.09"}, "bonds_that_tie_it_to_the_surface_Å": {"Sn139": [2.09, 2.09, 2.09, 2.09, 2.09]}, "bader_charges_e": {"Sn139": 2.65}, "gap_eV": {"r²SCAN+rVV10": 2.17, "HSE06-D3(BJ)": 3.29}, "band_edges_from_the_vacuum_eV": {"r²SCAN+rVV10": {"highest_filled": -9.93, "lowest_empty": -7.76}, "HSE06-D3(BJ)": {"highest_filled": -10.93, "lowest_empty": -7.64}}, "dipole_e_Å": -0.01, "positions_Å": "O109 7.16 0.92 16.07; O121 9.24 0.74 18.04; O123 6.62 -1.09 18.04; O127 5.08 1.10 18.04; O131 7.70 2.94 18.04; Sn139 7.16 0.92 18.15; F151 7.16 0.92 20.05"}, {"state": "the surface with 1 hfac on its Sn atom and 1 F fewer", "formula": "Sn₄₈C₅HO₈₆F₂₉", "other_starts_relaxed_by_dft_lie_higher_by_eV": [0.01, 0.18], "bonded_neighbours_Å": {"Sn139": "O121 2.10, O127 2.10, O131 2.11, O123 2.12, O168 2.17, O156 2.17, O109 2.26"}, "bonds_that_tie_it_to_the_surface_Å": {"Sn139": [2.1, 2.1, 2.11, 2.12, 2.26]}, "ligands'_bonds_to_metal_atoms_Å": ["hfac: O156–Sn139 2.17, O168–Sn139 2.17"], "rise_from_its_starting_place_Å": 0.23, "bader_charges_e": {"Sn139": 2.64, "O156": -1.22, "O168": -1.22, "sum over the ligands": -0.67}, "gap_eV": {"r²SCAN+rVV10": 1.03, "HSE06-D3(BJ)": 1.7}, "band_edges_from_the_vacuum_eV": {"r²SCAN+rVV10": {"highest_filled": -7.93, "lowest_empty": -6.9}, "HSE06-D3(BJ)": {"highest_filled": -8.45, "lowest_empty": -6.76}}, "dipole_e_Å": 0.63, "positions_Å": "O109 7.16 0.92 16.12; O121 9.23 0.73 18.08; O123 6.62 -1.08 17.98; O127 5.10 1.11 18.08; O131 7.71 2.92 17.98; Sn139 7.16 0.92 18.38; O156 6.57 2.09 20.11; C157 6.51 1.92 21.36; C158 5.82 3.08 22.10; F159 4.51 3.07 21.81; F160 6.33 4.25 21.70; F161 5.96 2.99 23.42; C162 6.97 0.83 22.07; C163 7.59 -0.19 21.36; C164 8.17 -1.40 22.10; F165 9.50 -1.39 22.00; F166 7.85 -1.41 23.39; F167 7.71 -2.53 21.55; O168 7.76 -0.23 20.11; H169 6.87 0.78 23.15"}, {"state": "Hhfac", "formula": "C₅H₂O₂F₆", "bonded_neighbours_Å": {"H1": "O14 1.01"}, "bader_charges_e": {"H1": 0.65, "O14": -1.16}}, {"state": "HF", "formula": "HF", "bonded_neighbours_Å": {"H1": "F2 0.92"}, "bader_charges_e": {"H1": 0.72, "F2": -0.72}}, {"state": "the surface without its Sn atom and 4 F", "formula": "Sn₄₇O₈₄F₂₀", "other_starts_relaxed_by_dft_lie_higher_by_eV": [0.21, 0.46], "bonded_neighbours_Å": {"O109": "Sn85 1.97, Sn90 1.98", "O121": "Sn135 1.94, Sn143 1.95", "O131": "Sn136 1.94, Sn143 1.95", "O123": "Sn139 1.95, Sn133 1.95", "O127": "Sn139 1.95, Sn134 1.95", "Sn139": "O123 1.95, O127 1.95, O110 2.01, O126 2.16, O129 2.16", "Sn143": "O131 1.95, O121 1.95, O111 2.01, O122 2.11, O132 2.11", "Sn133": "O123 1.95, O128 2.04, O117 2.05, O115 2.06, F144 2.09, F149 2.15"}, "gap_eV": {"r²SCAN+rVV10": 1.68, "HSE06-D3(BJ)": 2.74}, "dipole_e_Å": 1.01, "positions_Å": "O109 7.17 0.92 16.01; O121 9.44 0.78 18.42; O123 6.51 -1.29 18.44; O127 4.86 1.07 18.44; O131 7.81 3.11 18.42; Sn133 7.75 -2.73 18.02; Sn139 4.66 -0.83 18.03; Sn143 9.67 2.67 18.02"}, {"state": "SnF₃(hfac)", "formula": "SnC₅HO₂F₉", "bonded_neighbours_Å": {"Sn1": "F2 1.89, F3 1.89, F4 1.90, O5 2.06, O17 2.12"}, "bader_charges_e": {"Sn1": 2.71, "F2": -0.7, "F3": -0.7, "F4": -0.7, "O5": -1.2, "O17": -1.18}, "homo_lumo_gap_eV": {"r²SCAN+rVV10": 3.58, "HSE06-D3(BJ)": 4.44}, "positions_Å": "Sn1 8.23 10.89 7.99; F2 9.14 12.54 8.01; F3 6.42 10.72 8.50; F4 8.01 10.71 6.11; O5 9.35 9.15 7.92; C6 9.91 8.51 8.87; C7 10.62 7.25 8.36; F8 9.75 6.45 7.75; F9 11.20 6.56 9.36; F10 11.57 7.59 7.49; C11 9.93 8.81 10.22; C12 9.30 9.96 10.72; C13 9.37 10.27 12.22; F14 10.02 9.31 12.90; F15 10.01 11.42 12.41; F16 8.14 10.37 12.72; O17 8.66 10.82 10.06; H18 10.45 8.16 10.90"}, {"state": "SnF₄", "formula": "SnF₄", "bonded_neighbours_Å": {"Sn1": "F5 1.88, F4 1.88, F2 1.88, F3 1.88"}, "bader_charges_e": {"Sn1": 2.72, "F5": -0.68}}]}, "run_times": ["r²SCAN+rVV10 relaxation in our DFT code, with the learned potential PET-MAD choosing the steps, 9 runs (151 to 169 atoms): 72 to 355 s each on 16 vCPUs (AMD EPYC, Intel Xeon).", "r²SCAN+rVV10 single point in our DFT code, with a search for lower electronic states, 9 runs (151 to 169 atoms): 98 to 328 s each on 16 vCPUs (AMD EPYC, Intel Xeon).", "search for low forms with the learned potential PET-MAD and D3(BJ), 5 runs (151 to 169 atoms): 2,344 to 5,797 s each on 16 vCPUs (AMD EPYC, Intel Xeon).", "search for low forms with the learned potential PET-MAD and D3(BJ) (156 atoms): 2,001 s on 32 vCPUs (Intel Xeon).", "rev-vdW-DF2 single point in our DFT code, with a search for lower electronic states, 4 runs (151 to 169 atoms): 67 to 277 s each on 16 vCPUs (AMD EPYC, Intel Xeon).", "RPBE single point in our DFT code, with a search for lower electronic states, 4 runs (151 to 169 atoms): 55 to 121 s each on 16 vCPUs (AMD EPYC, Intel Xeon).", "HSE06-D3(BJ) single point in our DFT code, with a search for lower electronic states (156 atoms): 15 s on one H200.", "ωB97M-V single point in our DFT code, with a search for lower electronic states (156 atoms): 35 s on one H200.", "HSE06-D3(BJ) single point in our DFT code, with a search for lower electronic states, 3 runs (151 to 169 atoms): 732 to 1,890 s each on 16 vCPUs (AMD EPYC, Intel Xeon).", "search for a molecule's low forms with the learned potential OrbMol-v2, 4 runs (2 to 18 atoms): 13 to 82 s each on 8 vCPUs (AMD EPYC, Intel Xeon).", "r²SCAN+rVV10 relaxation of a molecule in our DFT code, with the learned potential OrbMol-v2 choosing the steps, 4 runs (2 to 18 atoms): 12 to 52 s each on 16 vCPUs (AMD EPYC, Intel Xeon).", "r²SCAN+rVV10 single point of a molecule in our DFT code, with a search for lower electronic states, 2 runs (15 to 18 atoms): 29 to 111 s each on 16 vCPUs (AMD EPYC).", "rev-vdW-DF2 single point of a molecule in our DFT code, with a search for lower electronic states, 2 runs (15 to 18 atoms): 20 to 76 s each on 16 vCPUs (AMD EPYC, Intel Xeon).", "RPBE single point of a molecule in our DFT code, with a search for lower electronic states, 2 runs (15 to 18 atoms): 13 to 26 s each on 16 vCPUs (AMD EPYC, Intel Xeon).", "HSE06-D3(BJ) single point of a molecule in our DFT code, with a search for lower electronic states, 2 runs (5 to 15 atoms): 10 to 19 s each on one H200.", "ωB97M-V single point of a molecule in our DFT code, with a search for lower electronic states, 2 runs (5 to 15 atoms): 13 to 22 s each on one H200.", "r²SCAN+rVV10 single point of a molecule in our DFT code, with a search for lower electronic states, 2 runs (2 to 5 atoms): 32 to 35 s each on 8 vCPUs (AMD EPYC).", "rev-vdW-DF2 single point of a molecule in our DFT code, with a search for lower electronic states, 2 runs (2 to 5 atoms): 18 to 20 s each on 8 vCPUs (AMD EPYC).", "RPBE single point of a molecule in our DFT code, with a search for lower electronic states, 2 runs (2 to 5 atoms): 9 to 10 s each on 8 vCPUs (AMD EPYC).", "HSE06-D3(BJ) single point of a molecule in our DFT code, with a search for lower electronic states (2 atoms): 19 s on 8 vCPUs (AMD EPYC).", "ωB97M-V single point of a molecule in our DFT code, with a search for lower electronic states (2 atoms): 66 s on 8 vCPUs (AMD EPYC).", "ωB97M-V single point in our DFT code, with a search for lower electronic states, 2 runs (151 atoms): 1,204 to 1,850 s each on 16 vCPUs (AMD EPYC, Intel Xeon).", "HSE06-D3(BJ) single point of a molecule in our DFT code, with a search for lower electronic states (18 atoms): 93 s on 16 vCPUs (Intel Xeon).", "ωB97M-V single point of a molecule in our DFT code, with a search for lower electronic states (18 atoms): 140 s on 16 vCPUs (AMD EPYC)."]}